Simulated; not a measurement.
{"formula": "VRh6Sn", "space_group": "P4/mmm", "property": "Mössbauer parameters", "of": {"nucleus": "119Sn"}, "method": {"name": "r²SCAN", "program": "dft", "known_error": "In our tests its isomer shifts missed 27 measured ones by 0.12 mm/s on average, and its splittings were typically a quarter off, and too large for tin(II)."}, "notes": ["The parameters are for atoms at rest. Velocities are for the γ ray of 23.87 keV. The splitting has the sign of eQVzz, for the excited level's tabulated quadrupole moment Q of −132 mb (Stone, IAEA, INDC(NDS)-0833, 2021).", "The isomer shift is against CaSnO₃ or SnO₂, from the density at the nucleus by a straight line that is fitted to the measured shifts of 27 sites. How well it ranks similar crystals hasn't been tested.", "Spin–orbit coupling is left out, which can move the gradients at and beside Sn. In our tests it moved some heavy elements' by next to nothing, and Bi's in Bi₂Se₃ by over half."], "values": {"sites": {"Sn": {"isomer_shift_mm_per_s": 1.46, "quadrupole_splitting_mm_per_s": -0.29, "Vzz_1e21_V_per_m2": 3.49, "asymmetry": 0, "Vzz_axis": "along c"}}}, "structure": {"cell": {"a": 3.845, "c": 7.715}, "sites": [["V", "1a", 0, 0, 0], ["Rh", "1c", 0.5, 0.5, 0], ["Rh", "1d", 0.5, 0.5, 0.5], ["Rh", "4i", 0, 0.5, 0.2344], ["Sn", "1b", 0, 0, 0.5]], "relaxed_in": "r²SCAN", "starting_structure": "a calculated one from the Alexandria database"}, "ground_state": {"method": "r²SCAN", "program": "dft", "energy_above_hull_meV_per_atom": 0, "magnetic_order": "none"}, "notes_on_the_results": {"notes": ["By Löwdin's projections, Sn's valence shell holds 1.36 s and 2.68 p electrons, of which the p orbital along the axis of Vzz holds 0.90 electrons, and the two across it 0.89 each on average. These counts move charge from anions to cations, so they compare only between sites with like neighbours, and to about 0.03 electron. In our tests an imbalance of under 0.2 electron followed the gradient poorly. In a few test crystals an s electron was worth about +3.6 mm/s of shift, and a p electron −0.4."]}, "run_times": {"this_property": ["r²SCAN single point with electric field gradients (8 atoms, 3,388 k-points): 16 s on 16 vCPUs (AMD EPYC).", "r²SCAN single point with electric field gradients (8 atoms, 1,620 k-points): 30 s on 4 vCPUs (AMD EPYC).", "r²SCAN single point (8 atoms, 810 k-points): 23 s on 4 vCPUs (AMD EPYC).", "Together these used 7.8 vCPU-minutes."]}}